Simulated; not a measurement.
{"formula": "Y2Si2O7", "space_group": "P2_1/m", "property": "point defect", "of": {"defect": "V on Y's site"}, "method": {"name": "r²SCAN supercell at one k-point, searched from several starting structures in PBEsol, relaxed in VASP, given its energies by single points in our DFT code, corrected for its size, and set against HSE06's band edges", "program": "VASP 6.6.1 for the supercells' structures, with our DFT code for their energies, our DFT code for the band edges and the permittivity, and pydefect 0.10.1 for the correction", "known_error": "Twenty-nine levels of Ti to Cu, nearly all in tetrahedral semiconductors, were 0.2 eV from measured ones on average, but both in gaps of over 3.5 eV were 0.8 too high; formation energies were 0.5 eV off for Schottky and Frenkel pairs, nearly all in halides, and a like calculation of neutral oxygen vacancies was 0.8 eV off. All those tests but the oxygen vacancies' had VASP's energies for the supercells, and not our DFT code's. The cells weren't relaxed again in our DFT code, which would usually change the energies only slightly. A capture's relaxation and emission peak are more sensitive to that."}, "notes": ["Charges from +2 to −4 were calculated, in a supercell of 66 atoms whose images lie 9.5 Å apart. There, at one mean-value k-point, away from Γ, VASP relaxed 42 defect structures with PBEsol, and then, with r²SCAN, the best at each charge that the defect held. A relaxation stops, often at its first step in the second functional, once it is predicted to gain under 4 meV more in the first or 8 meV in the second, and that gain is counted. One that runs out of steps may have up to 50 meV left. The size correction (after Kumagai and Oba) uses a static permittivity of 8.8 to 10.1 by axis.", "Where V has a partly filled d or f shell, its levels are less sure, since r²SCAN misplaces such a shell.", "The remaining notes are on the crystal's structure and ground state.", "A real form can lie above another if it is made at high pressure or temperature. DFT can also misrank two forms, as r²SCAN puts rutile above anatase, and hcp Co above bcc.", "The gap in r²SCAN is typically 20 to 30% too narrow, by our tests."], "caution": "Some of these results are doubtful; see the notes after them.", "structure": {"cell": {"a": 5.039, "b": 8.074, "c": 7.342, "beta": 108.82}, "sites": [["Y", "4f", 0.2296, 0.0079, 0.2521], ["Si", "2e", 0.1532, 0.25, 0.5732], ["Si", "2e", 0.7131, 0.25, 0.1326], ["O", "2e", 0.4279, 0.25, 0.1856], ["O", "2e", 0.9288, 0.25, 0.6872], ["O", "2e", 0.9897, 0.25, 0.3354], ["O", "4f", 0.2173, 0.5847, 0.9663], ["O", "4f", 0.3305, 0.0805, 0.5934]], "relaxed_in": "r²SCAN", "starting_structure": "a calculated one from the Materials Project"}, "values": {"host_band_gap_eV": 7.07, "stable_charges": [2, 1, 0, -1], "further_charges_may_be_stable": true, "transition_levels": [{"charges": "+2/+1", "above_valence_band_eV": 1.42, "below_conduction_band_eV": 5.65}, {"charges": "+1/0", "above_valence_band_eV": 2.51, "below_conduction_band_eV": 4.56}, {"charges": "0/-1", "above_valence_band_eV": 4.31, "below_conduction_band_eV": 2.77}], "formation_energy_with_fermi_level_at_valence_band_top_eV": {"+2": -2.67, "+1": -1.24, "0": 1.26, "-1": 5.57}, "formation_energy_with_fermi_level_in_mid_gap_eV": 1.26, "growth_for_these_energies": {"favours_the_defect": "most", "chemical_potentials_from_elements_at_0_K_eV": {"V": -0.65, "Y": -4.2}, "in_equilibrium_with": ["solid SiO₂ from the Materials Project", "solid V₂O₃ from the Materials Project"]}, "unpaired_electrons": {"+2": 0, "+1": 1, "0": 2, "-1": 3}, "capture_of_a_carrier": {"charge_before": -1, "captures": "hole", "zero_phonon_line_eV": 4.31, "relaxation_energy_eV": 1.19, "mean_phonon_energy_meV": 70, "huang_rhys_factor": 16.9, "classical_barrier_to_nonradiative_capture_eV": 2.05, "emission_peak_if_radiative_eV": 3.12, "emission_width_at_300_K_eV": 0.73}}, "ground_state": {"method": "r²SCAN", "program": "our DFT code", "energy_above_hull_meV_per_atom": 6, "magnetic_order": "none"}, "notes_on_the_results": {"notes": ["Aligned by the mean electrostatic potential, HSE06's valence-band top lies 0.82 eV below r²SCAN's, and its conduction-band bottom 0.27 eV above r²SCAN's, whose gap is 5.98 eV with the supercell's settings. Unless it is said below, a deep level stays put while those edges move, so its depth changes by that edge's shift.", "The formation energies and levels are from single points in our DFT code with r²SCAN, at the same k-point, on the structures that VASP relaxed: the perfect cell's and the defect's at charges of +2, +1, 0, −1, −2, −3 and −4. The elements' energies are our DFT code's too, as the chemical potentials are. The structures, the spins, the orbitals that decide which states count and the relaxation that follows a capture are VASP's. So are r²SCAN's own gap and band edges above, and the energy by which the perfect crystal traps a carrier, which therefore compares only roughly with the energies here.", "At a charge of +2, it has 6 O at 1.83 to 2.06 Å, where Y had 7 O at 2.21 to 2.48 Å (of which 1 O is now 3.28 Å away). At a charge of +1, with one unpaired electron and 89% of the atoms' spin on one V, it has 6 O at 1.89 to 2.16 Å, where Y had 7 O at 2.21 to 2.48 Å (of which 1 O is now 3.18 Å away). At a charge of 0, with two unpaired electrons and 97% of the atoms' spin on one V, it has 6 O at 2.00 to 2.28 Å, where Y had 7 O at 2.21 to 2.48 Å (of which 1 O is now 3.06 Å away). At a charge of −1, with three unpaired electrons and 99% of the atoms' spin on one V, it has 6 O at 2.10 to 2.41 Å, where Y had 7 O at 2.21 to 2.48 Å (of which 1 O is now 2.94 Å away). At a charge of −3, with three unpaired electrons and 99% of the atoms' spin on one V, it has 6 O at 2.05 to 2.48 Å, where Y had 7 O at 2.21 to 2.48 Å (of which 1 O is now 2.88 Å away), and 2 Si atoms have moved 0.9 Å off their sites.", "At a charge of −1 the defect can capture a hole from the valence-band top, which frees 4.31 eV. The atoms then move, by 2.2 amu^½ Å in mass-weighted distance, and give 1.19 eV to phonons, so the emission peaks at 3.12 eV. Of that relaxation, 0.44 eV is the correction for the cell's size, mostly for the ions' polarisation beyond it. The motion and its forces are only those within the cell. By the forces that set off that motion, the phonons' mean energy is 70 meV, and so the Huang–Rhys factor is 17. That makes the band 0.68 eV wide at half its height in the cold, and 0.73 eV at 300 K. The two states' parabolas cross 2.0 eV up, which is the classical barrier to capture without light. Any error in HSE06's gap passes into these energies. Stiff modes rule the phonons' mean energy, so the Huang–Rhys factor is a lower bound. This isn't the light of a transition within V's own d or f shells, which wasn't calculated. The hole is taken from its band's edge, though by this method it first traps itself in this crystal, by 1.05 eV, which would lower the zero-phonon line by as much. In our tests in GaN, this method's emission peaks were 0.15 to 0.9 eV too low.", "The last two electrons at a charge of −3 were also put into the perfect crystal, with their distortion, and relaxed as the defect was. That test has VASP's energies. Their level there is 5.60 eV above the valence-band top. The defect's own level can't be set directly against that, since its size correction puts the whole charge at the guest. With the guest and the pair corrected as two point charges instead, the defect binds each electron 0.21 eV less deeply than the perfect crystal does. The crystal may also hold a deeper pair of another kind, which wasn't sought.", "At a charge of −3 the last two electrons are bound hardly more deeply, if at all, than a pair that the perfect crystal holds by itself. So they may well be the host's, and that charge isn't counted. Whether a charge more negative than −1 is stable isn't known, since that turns on an energy that this method can't give.", "These numbers aren't settled, and are only for information. Counted from the valence-band top, the runs put the level (−1/−3) at 5.92 eV.", "O₂ is taken as no richer than at 1000 K and 1 bar, and all else is at 0 K. With the Fermi level less than 1.33 eV above the valence-band top, or near enough to the conduction-band bottom, its energy is below zero, so it would form until it had pushed the Fermi level back.", "Only the nearest neighbours are listed, so longer bonds may be left out. HSE06 often makes so wide a gap too narrow, by a few tenths of an eV or, in the widest, by over 2 eV, so levels may lie further from one edge or both than is given, and one just inside the true gap may be missed. The edges' error also passes into the formation energies of charged states, and of those with a shallow or localised carrier.", "At one or more charges, the potentials at the distant atoms, on which the correction for the supercell's size is aligned, disagree among themselves. So that correction is unusually uncertain there, and the values that it's likeliest to spoil aren't given.", "The remaining notes are on the crystal's structure and ground state.", "The crystal lies 6 meV per atom above another structure of this formula, a measured one (COD 2013549) in space group C2/m."]}, "run_times": {"this_property": ["Our DFT code, r²SCAN single point, 9 runs: from 6 s (22 atoms, 36 k-points) to 1.7 min (66 atoms, 1 k-point, spin-polarised) on 4 vCPUs, summing to 8.0 min.", "Our DFT code, HSE06 single point with band energies (22 atoms, 24 k-points, bands at 1 k-point): 43 s on 16 vCPUs (AMD EPYC).", "Our DFT code, r²SCAN single point with band energies (22 atoms, 72 k-points, bands at 4 k-points): 31 s on 4 vCPUs (Intel Xeon Platinum 8259CL).", "Our DFT code, r²SCAN DFPT Γ-point phonons, permittivity and Born charges with their ground state (22 atoms, 36 k-points, further k-points of its own for the field's response): 3.3 min on 4 vCPUs (Intel Xeon Platinum 8259CL).", "pydefect, finite-size charge corrections, 45 runs: 2 to 3 s each on 4 vCPUs (AMD EPYC), summing to 1.9 min.", "Its runs, timed or not, include those on the perfect crystal, and any on an element, but not those behind its hull of competing phases."]}}